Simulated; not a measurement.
{"formula": "InSb", "space_group": "P6_3mc", "property": "a calculation that gave no result", "of": {"calculation": "an absorption spectrum with spin–orbit coupling", "settings": {"gap": "HSE06", "wavelength": 589, "thickness": 500}}, "method": {"name": "an absorption spectrum with spin–orbit coupling, for the crystal as relaxed in r²SCAN+rVV10", "program": "dft"}, "notes": ["The remaining notes are on the crystal's structure and ground state.", "A real form can lie above another if it is made at high pressure or temperature. DFT can also misrank two forms, as r²SCAN puts rutile above anatase, and hcp Co above bcc.", "The ground state's two gaps alone don't show whether spin–orbit coupling has inverted the bands.", "With spin–orbit coupling a gap in r²SCAN+rVV10 is usually too narrow, unless the bands are inverted, so it needn't be nearer the real one than the gap without."], "caution": "The crystal's structure or ground state is in some doubt; see the notes after the results.", "structure": {"cell": {"a": 4.598, "c": 7.575}, "sites": [["In", "2b", "1/3", "2/3", 0], ["Sb", "2b", "1/3", "2/3", 0.3738]], "relaxed_in": "r²SCAN+rVV10", "starting_structure": "a calculated one from the Materials Project"}, "ground_state": {"method": "r²SCAN+rVV10", "program": "dft", "energy_above_hull_meV_per_atom": 9, "magnetic_order": "none"}, "notes_on_the_results": {"notes": ["With spin–orbit coupling r²SCAN's bands have no gap, against 0.14 eV without it, and a metal's spectrum with the coupling hasn't been set up here.", "The remaining notes are on the crystal's structure and ground state.", "The crystal lies 9 meV per atom above another structure of this formula, a measured one (COD 1538815) in space group F-43m.", "In r²SCAN+rVV10, a gap as narrow as this crystal's is often half the real one, or less."]}, "run_times": {"this_calculation": ["r²SCAN single point, 2 runs (4 atoms): 2 s (75 k-points) and 6 s (320 k-points) on 4 vCPUs.", "r²SCAN single point with band energies, 2 runs (4 atoms, 196 k-points): 8 s (bands at 3 k-points) and 17 s (bands at 90 k-points) on 4 vCPUs (Intel Xeon).", "r²SCAN+SOC single point with band energies (4 atoms, 144 k-points, with a search for the band edges): 70 s on 16 vCPUs (AMD EPYC).", "Together these used 21 vCPU-minutes."]}}